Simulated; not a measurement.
{"conductor": "Al3Hf (D022)", "space_group": "I4/mmm (139)", "shape": "a free-standing (112) film", "atoms_in_the_bare_cut's_repeat": "Al30Hf10", "nominal_thickness_nm_at_r²SCAN's_lattice": 2.35, "series": ["The (112) films of Al3Hf (D022)"], "about": "The ballistic conductance counts the channels that are open along the current, with the atoms at rest. It's the most that this perfect periodic structure could pass, with ideal contacts, and isn't a resistivity: a real line conducts far less once it's longer than a mean free path, and roughness can scatter its surface's states most.", "method": "Plane-wave PAW DFT in VASP, in r²SCAN, PBEsol, RPBE and PBEsol+SOC, at 450 eV, with the datasets Al and Hf_pv, about 15 Å of vacuum and no dipole correction. The structure is r²SCAN's, and in PBEsol and RPBE it's scaled evenly to that method's own bulk volume, without being relaxed again. PBEsol+SOC adds spin–orbit coupling to PBEsol's converged potential, without further self-consistency. The self-consistent run, which gives the work function, has a Gaussian smearing of 0.06 eV, and k-points that span 60 Å or more. In its fixed potential we took the bands and their slopes at 81 k-points in r²SCAN. Our own script then continued each level linearly across its cell of that mesh, found the chemical potential at 300 K, and averaged the number of open channels over the electrons' energies. The bulk's values are calculated likewise, along the same direction. The nominal thickness is that of a layer that holds the conductor's atoms at the bulk's mean volume for an atom. The excess energy is at 0 K, over as much of the bulk crystal as its atoms make. 1 fΩ m² is 10⁻¹⁵ Ω m², and one quantum is 77.5 µS.", "structure_found_by": "It's a flat cut through the crystal. It keeps r²SCAN's bulk lattice along its plane, in the shortest repeat. PBEsol relaxed all its atoms, both as cut and from a shaken start with no symmetry. The shaken one ended no lower, to within 11 meV, so r²SCAN then relaxed the other. Longer repeats and other packings weren't searched, so it needn't be the lowest form, and a real film might reconstruct or break up. r²SCAN's relaxation has 0.1 eV of smearing, and k-points that span 40 Å or more. With those it also tried a start with parallel moments and one with mixed signs. No moment of 0.1 μB stayed that lowers the cell by 3 meV, so the final runs start with no spin.", "tests": "Our sums gave free electrons' exact conductance within 1% in one, two and three dimensions, but they can miscount at a node or a small gap, usually upwards, unless the mesh there is very fine. Several metals' bulk conductances are within about 1% of those that a second code, our DFT code, gave by another method, and CoSi's and CuAl2's within 3%. A finer mesh moved most tested bulks' by at most about 1%. In seven films, of Cu, Ru, Mo, NiAl, MoP, CoSi and NbAs, a cutoff of 600 eV, 5 Å more vacuum, denser k-points or a finer mesh for the bands moved r²SCAN's conductance by at most 1.1%, its excess energy by 0.4% and its work function by 0.03 eV (0.7%). ", "lab_check": "The conductance hasn't been checked against measurements. The work functions missed our check, on 24 clean faces of ten elements, in films of 1.5 nm or more, against Derry, Kern and Worth's recommended values (as arXiv:1902.07811 quotes them). On average r²SCAN's were 0.28 eV (5.9%) off, PBEsol's 0.20 eV (4.2%) and RPBE's 0.41 eV (8.7%), mostly too low, where our mark was 5%. Their changes between faces were 38 to 43% off, against a mark of 35%, though about 89% had the right sign.", "results": {"r²SCAN": {"ballistic_conductance_along": {"[11-1]": {"in_quanta_of_2e2_over_h_per_nm_of_width": 10.1, "per_area_of_the_cross_section_per_fOhm_m2": 0.334, "the_bulk's_per_fOhm_m2": 0.485, "over_the_bulk's": 0.69, "quanta_with_the_chemical_potential_shifted_by_eV": {"-0.2": 10.9, "-0.1": 10.7, "+0.1": 10.0, "+0.2": 9.39}, "conductivity_over_the_bulk's_if_all_states_had_one_lifetime": 0.413}, "[1-10]": {"in_quanta_of_2e2_over_h_per_nm_of_width": 9.23, "per_area_of_the_cross_section_per_fOhm_m2": 0.304, "the_bulk's_per_fOhm_m2": 0.465, "over_the_bulk's": 0.654, "quanta_with_the_chemical_potential_shifted_by_eV": {"-0.2": 9.42, "-0.1": 9.22, "+0.1": 8.49, "+0.2": 8.11}, "conductivity_over_the_bulk's_if_all_states_had_one_lifetime": 0.38}}, "density_of_states_at_the_chemical_potential_per_eV_and_atom_of_the_conductor": 0.378, "the_bulk's_density_of_states": 0.289, "work_function_eV": 4.05, "excess_energy_eV_per_atom": 0.148, "excess_energy_per_nominal_surface_J_m2": 1.64}, "PBEsol": {"lengths_scaled_by": 0.999, "ballistic_conductance_along": {"[11-1]": {"in_quanta_of_2e2_over_h_per_nm_of_width": 10.3, "per_area_of_the_cross_section_per_fOhm_m2": 0.34, "the_bulk's_per_fOhm_m2": 0.485, "over_the_bulk's": 0.701, "quanta_with_the_chemical_potential_shifted_by_eV": {"-0.2": 11.1, "-0.1": 10.7, "+0.1": 10.2, "+0.2": 9.09}, "conductivity_over_the_bulk's_if_all_states_had_one_lifetime": 0.419}, "[1-10]": {"in_quanta_of_2e2_over_h_per_nm_of_width": 9.06, "per_area_of_the_cross_section_per_fOhm_m2": 0.299, "the_bulk's_per_fOhm_m2": 0.462, "over_the_bulk's": 0.647, "quanta_with_the_chemical_potential_shifted_by_eV": {"-0.2": 9.24, "-0.1": 8.98, "+0.1": 8.37, "+0.2": 8.17}, "conductivity_over_the_bulk's_if_all_states_had_one_lifetime": 0.368}}, "density_of_states_at_the_chemical_potential_per_eV_and_atom_of_the_conductor": 0.409, "the_bulk's_density_of_states": 0.31, "work_function_eV": 4.08, "excess_energy_eV_per_atom": 0.153, "excess_energy_per_nominal_surface_J_m2": 1.7}, "RPBE": {"lengths_scaled_by": 1.0134, "ballistic_conductance_along": {"[11-1]": {"in_quanta_of_2e2_over_h_per_nm_of_width": 10.3, "per_area_of_the_cross_section_per_fOhm_m2": 0.335, "the_bulk's_per_fOhm_m2": 0.474, "over_the_bulk's": 0.708, "quanta_with_the_chemical_potential_shifted_by_eV": {"-0.2": 10.9, "-0.1": 10.9, "+0.1": 10.0, "+0.2": 9.08}, "conductivity_over_the_bulk's_if_all_states_had_one_lifetime": 0.43}, "[1-10]": {"in_quanta_of_2e2_over_h_per_nm_of_width": 8.88, "per_area_of_the_cross_section_per_fOhm_m2": 0.289, "the_bulk's_per_fOhm_m2": 0.454, "over_the_bulk's": 0.637, "quanta_with_the_chemical_potential_shifted_by_eV": {"-0.2": 9.01, "-0.1": 8.83, "+0.1": 7.5, "+0.2": 7.85}, "conductivity_over_the_bulk's_if_all_states_had_one_lifetime": 0.342}}, "density_of_states_at_the_chemical_potential_per_eV_and_atom_of_the_conductor": 0.419, "the_bulk's_density_of_states": 0.316, "work_function_eV": 3.91, "excess_energy_eV_per_atom": 0.13, "excess_energy_per_nominal_surface_J_m2": 1.4}, "PBEsol+SOC": {"lengths_scaled_by": 0.999, "ballistic_conductance_along": {"[11-1]": {"in_quanta_of_2e2_over_h_per_nm_of_width": 9.91, "per_area_of_the_cross_section_per_fOhm_m2": 0.327, "the_bulk's_per_fOhm_m2": 0.48, "over_the_bulk's": 0.682, "quanta_with_the_chemical_potential_shifted_by_eV": {"-0.2": 11.0, "-0.1": 10.4, "+0.1": 9.84, "+0.2": 8.99}, "conductivity_over_the_bulk's_if_all_states_had_one_lifetime": 0.406}, "[1-10]": {"in_quanta_of_2e2_over_h_per_nm_of_width": 8.58, "per_area_of_the_cross_section_per_fOhm_m2": 0.283, "the_bulk's_per_fOhm_m2": 0.456, "over_the_bulk's": 0.621, "quanta_with_the_chemical_potential_shifted_by_eV": {"-0.2": 8.85, "-0.1": 8.7, "+0.1": 8.04, "+0.2": 7.87}, "conductivity_over_the_bulk's_if_all_states_had_one_lifetime": 0.36}}, "density_of_states_at_the_chemical_potential_per_eV_and_atom_of_the_conductor": 0.404, "the_bulk's_density_of_states": 0.309}}, "agreement_on_the_conductance_per_area": {"[11-1]": {"range_across_methods_as_percent_of_their_mean": 4, "it_is": "below the bulk's in every method"}, "[1-10]": {"range_across_methods_as_percent_of_their_mean": 7, "it_is": "below the bulk's in every method"}}, "inside_the_film": {"about": "In r²SCAN. The shares of the conductance along [11-1] weigh each state by its projections on the atoms' spheres, which favour d orbitals.", "layers": 10, "spacings_of_the_top_layers_in_the_bulk_and_here_A": [[2.349, 2.327], [2.349, 2.353], [2.349, 2.349]], "percent_of_the_conductance_by_layer_from_the_top": [["Al3Hf", 16.0], ["Al3Hf", 8.4], ["Al3Hf", 8.1], ["Al3Hf", 8.6], ["Al3Hf", 8.9], ["Al3Hf", 8.9], ["Al3Hf", 8.6], ["Al3Hf", 8.1], ["Al3Hf", 8.4], ["Al3Hf", 16.0]]}, "structure_in_r²SCAN": {"repeat_A": [[5.2206, 0.0, 0.0], [0.0, 5.5422, 0.0]], "currents'_directions": {"[11-1]": [1.0, 0.0, 0.0], "[1-10]": [0.0, 1.0, 0.0]}, "atoms_A": [["Al", 5.044, 1.451, 7.519], ["Al", 5.044, 4.091, 7.519], ["Al", 2.147, 0.0, 7.405], ["Hf", 2.449, 2.771, 7.557], ["Al", 1.289, 4.139, 9.85], ["Al", 1.289, 1.403, 9.85], ["Al", 3.926, 2.771, 9.874], ["Hf", 3.874, 0.0, 9.736], ["Al", 2.765, 1.385, 12.18], ["Al", 2.765, 4.157, 12.18], ["Al", 0.126, 0.0, 12.16], ["Hf", 0.156, 2.771, 12.202], ["Al", 4.229, 4.156, 14.532], ["Al", 4.229, 1.386, 14.532], ["Al", 1.616, 2.771, 14.542], ["Hf", 1.616, 0.0, 14.513], ["Al", 0.48, 1.385, 16.874], ["Al", 0.48, 4.157, 16.874], ["Al", 3.081, 0.0, 16.87], ["Hf", 3.091, 2.771, 16.884], ["Al", 1.944, 4.156, 19.226], ["Al", 1.944, 1.386, 19.226], ["Al", 4.563, 2.771, 19.23], ["Hf", 4.553, 0.0, 19.216], ["Al", 3.416, 1.385, 21.568], ["Al", 3.416, 4.158, 21.568], ["Al", 0.808, 0.0, 21.558], ["Hf", 0.808, 2.771, 21.587], ["Al", 4.88, 4.156, 23.92], ["Al", 4.88, 1.386, 23.92], ["Al", 2.298, 2.771, 23.94], ["Hf", 2.268, 0.0, 23.898], ["Al", 1.134, 1.368, 26.25], ["Al", 1.134, 4.174, 26.25], ["Al", 3.719, 0.0, 26.226], ["Hf", 3.77, 2.771, 26.364], ["Al", 2.6, 4.222, 28.581], ["Al", 2.6, 1.32, 28.581], ["Al", 0.277, 2.771, 28.695], ["Hf", -0.025, 0.0, 28.543]]}, "run_times": ["r²SCAN relaxation of a bulk crystal, in VASP, 2 runs (4 atoms): 52 to 136 s each on 16 vCPUs (AMD EPYC).", "r²SCAN bands of a bulk crystal, in VASP (4 atoms): 878 s on 32 vCPUs (AMD EPYC).", "PBEsol relaxation of a bulk crystal, in VASP, 2 runs (4 atoms): 27 to 42 s each on 16 vCPUs (AMD EPYC, Intel Xeon).", "PBEsol bands of a bulk crystal, in VASP (4 atoms): 510 s on 32 vCPUs (AMD EPYC).", "RPBE relaxation of a bulk crystal, in VASP, 2 runs (4 atoms): 23 to 39 s each on 16 vCPUs (AMD EPYC, Intel Xeon).", "RPBE bands of a bulk crystal, in VASP (4 atoms): 536 s on 32 vCPUs (AMD EPYC).", "PBEsol bands with spin–orbit coupling of a bulk crystal, in VASP (4 atoms): 1,892 s on 32 vCPUs (AMD EPYC).", "PBEsol relaxation of a film, in VASP, 2 runs (40 atoms): 872 to 2,193 s each on 32 vCPUs (AMD EPYC, Intel Xeon).", "r²SCAN relaxation of a film, in VASP (40 atoms): 1,585 s on 32 vCPUs (AMD EPYC).", "r²SCAN single point of a film, in VASP, 2 runs (40 atoms): 1,626 to 5,276 s each on 32 vCPUs (AMD EPYC, Intel Xeon).", "r²SCAN bands of a film, in VASP (40 atoms): 5,307 s on 32 vCPUs (AMD EPYC).", "r²SCAN single point of a bulk crystal, in VASP (4 atoms): 1,009 s on 16 vCPUs (AMD EPYC).", "PBEsol bands of a film, in VASP (40 atoms): 3,764 s on 32 vCPUs (Intel Xeon).", "PBEsol single point of a bulk crystal, in VASP (4 atoms): 222 s on 16 vCPUs (AMD EPYC).", "RPBE bands of a film, in VASP (40 atoms): 2,220 s on 32 vCPUs (AMD EPYC).", "RPBE single point of a bulk crystal, in VASP (4 atoms): 391 s on 16 vCPUs (Intel Xeon).", "PBEsol bands with spin–orbit coupling of a film, in VASP (40 atoms): 7,369 s on 32 vCPUs (AMD EPYC)."]}